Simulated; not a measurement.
{"material": "Cu₃Au(111) on TiSi₂(010) (C54 structure)", "family": "metal films on silicides and a germanide", "design": {"metal": "Cu3Au(111)", "substrate": "TiSi2(010)"}, "interface": "Cu₃Au(111) on TiSi₂(010) (C54 structure)", "metal_structure": "L1₂", "model": "A clean film on a clean face, at 0 K. It is strained to a common cell with at least six of its atoms to a layer, and never to a smaller one or a multiple of that, even where the two lattices match, so it usually meets the face at many different sites. The work of adhesion is the work to part them, or twice the metal's surface energy if that is less. The contact angle follows from it by the Young–Dupré equation.", "method": "r²SCAN+rVV10 with PAW at 450 eV, in the DFT code. The learned potential PET-MAD searched for the face's reconstruction and the film's placing, and DFT relaxed the lowest that it found, with the ceramic's lower half held and the film's outer layers rigid. There is no dipole correction. Each material's crystal and surface energy, and an insulator's band edges, were calculated once beforehand, and aren't among this design's timed runs.", "check_against_measurements": {"summary": "No measurement of wetting was found for these crystals, so the values are unchecked. On insulating oxides and halides, the same method's changes were 0.73 J/m² off, against 0.84 for predicting none.", "properties": {}}, "warnings": ["To fit the cell, the film is strained by over 7% in one direction, far more than a thick film would hold. The work to part is that strained film's, while the metal's surface energy, which sets the contact angle and caps the work of adhesion, is the unstrained one.", "The film is perfectly ordered, and none of its elements is let gather at a face. Its contact angle is only formal."], "caution": "Some of these results are doubtful; see the notes after them.", "work_of_adhesion_J_per_m2": 2.85, "work_to_part_J_per_m2": 2.85, "work_to_part_before_sides_relax_J_per_m2": 3.54, "work_to_part_by_PET_MAD_J_per_m2": 2.4, "given_back_as_sides_relax_J_per_m2": {"film": 0.6, "ceramic": 0.09}, "contact_angle_degrees": 41, "metal_surface_energy_J_per_m2": 1.63, "ceramic_surface_energy_mean_of_both_faces_J_per_m2": 2.17, "first_layer_above_highest_ceramic_atom_angstrom": 1.51, "first_layer_to_nearest_ceramic_atom": {"Au–Si": {"least_angstrom": 2.45, "mean_angstrom": 2.62, "film_atoms": 6, "film_atoms_near_the_least": 5, "near_means_within_angstrom": 0.35}, "Au–Ti": {"least_angstrom": 2.7, "mean_angstrom": 2.82, "film_atoms": 6, "film_atoms_near_the_least": 6, "near_means_within_angstrom": 0.35}, "Cu–Si": {"least_angstrom": 2.25, "mean_angstrom": 2.44, "film_atoms": 18, "film_atoms_near_the_least": 17, "near_means_within_angstrom": 0.35}, "Cu–Ti": {"least_angstrom": 2.71, "mean_angstrom": 2.93, "film_atoms": 18, "film_atoms_near_the_least": 15, "near_means_within_angstrom": 0.35}}, "in_the_top_angstrom_of_a_cell_of_the_bare_face": "1 Si and 1 Ti", "area_angstrom2": 142.2, "film_principal_strains": [0.074, -0.0775], "angle_as_laid_between_film_shortest_in_plane_bond_and_face_shortest_repeat_degrees": 0.0, "k_mesh": [5, 1, 1], "crystals": ["TiSi₂ is indexed in Fddd, with a = 4.771 Å, b = 8.210 Å, c = 8.514 Å, as DFT relaxed it. It started from the Crystallography Open Database's entry 1532210, which PET-MAD relaxed first.", "Cu₃Au is indexed in Pm-3m, with a = 3.716 Å, as DFT relaxed it. It started from the Crystallography Open Database's entry 9013496, which PET-MAD relaxed first."], "structure_relaxed_by_PET_MAD": {"cell_angstrom": [[2.385, 4.257, 0.0], [-26.239, 12.771, 0.0], [0.0, 0.0, 26.568]], "elements": ["Si", "Si", "Si", "Si", "Si", "Si", "Si", "Ti", "Ti", "Ti", "Ti", "Ti", "Ti", "Ti", "Si", "Si", "Si", "Si", "Si", "Si", "Si", "Si", "Si", "Si", "Si", "Si", "Si", "Si", "Ti", "Ti", "Ti", "Ti", "Ti", "Ti", "Ti", "Si", "Si", "Si", "Si", "Si", "Si", "Si", "Si", "Si", "Si", "Si", "Si", "Si", "Si", "Ti", "Ti", "Ti", "Ti", "Ti", "Ti", "Ti", "Si", "Si", "Si", "Si", "Si", "Si", "Si", "Si", "Si", "Si", "Si", "Si", "Si", "Si", "Ti", "Ti", "Ti", "Ti", "Ti", "Ti", "Ti", "Si", "Si", "Si", "Si", "Si", "Si", "Si", "Cu", "Cu", "Cu", "Cu", "Cu", "Cu", "Cu", "Cu", "Cu", "Cu", "Cu", "Cu", "Cu", "Cu", "Cu", "Cu", "Cu", "Cu", "Au", "Au", "Au", "Au", "Au", "Au", "Cu", "Cu", "Cu", "Cu", "Cu", "Cu", "Cu", "Cu", "Cu", "Cu", "Cu", "Cu", "Cu", "Cu", "Cu", "Cu", "Cu", "Cu", "Au", "Au", "Au", "Au", "Au", "Au", "Cu", "Cu", "Cu", "Cu", "Cu", "Cu", "Cu", "Cu", "Cu", "Cu", "Cu", "Cu", "Cu", "Cu", "Cu", "Cu", "Cu", "Cu", "Au", "Au", "Au", "Au", "Au", "Au", "Cu", "Cu", "Cu", "Cu", "Cu", "Cu", "Cu", "Cu", "Cu", "Cu", "Cu", "Cu", "Cu", "Cu", "Cu", "Cu", "Cu", "Cu", "Au", "Au", "Au", "Au", "Au", "Au"], "positions_angstrom": [[-18.88, 12.55, 5.5], [-11.724, 8.292, 5.5], [-16.495, 8.292, 5.5], [-4.568, 4.036, 5.5], [-6.954, 8.292, 5.5], [-23.651, 12.55, 5.5], [0.202, 4.036, 5.5], [-22.698, 14.846, 6.058], [-15.542, 10.589, 6.058], [-20.313, 10.589, 6.058], [-8.386, 6.332, 6.058], [-10.771, 10.589, 6.058], [-1.23, 2.076, 6.058], [-3.615, 6.332, 6.058], [-21.408, 12.775, 6.697], [-14.252, 8.518, 6.697], [-16.638, 12.775, 6.697], [-7.096, 4.261, 6.697], [-9.482, 8.518, 6.697], [-26.179, 12.775, 6.697], [-2.326, 4.261, 6.697], [-20.316, 14.939, 7.199], [-13.16, 10.682, 7.199], [-17.93, 10.682, 7.199], [-6.004, 6.425, 7.199], [-10.774, 6.425, 7.199], [1.152, 2.168, 7.199], [-3.618, 2.168, 7.199], [-19.11, 12.792, 8.166], [-11.954, 8.536, 8.166], [-16.725, 8.536, 8.166], [-4.798, 4.279, 8.166], [-7.184, 8.536, 8.166], [-23.881, 12.792, 8.166], [-0.028, 4.279, 8.166], [-22.661, 14.899, 8.786], [-15.505, 10.642, 8.786], [-20.275, 10.642, 8.786], [-8.349, 6.386, 8.786], [-13.119, 6.386, 8.786], [-1.193, 2.128, 8.786], [-3.578, 6.386, 8.786], [-21.49, 12.767, 9.34], [-14.335, 8.519, 9.378], [-16.71, 12.774, 9.35], [-7.171, 4.26, 9.355], [-9.56, 8.513, 9.354], [-0.021, 0.006, 9.338], [-2.402, 4.268, 9.36], [-20.291, 14.89, 10.071], [-13.136, 10.654, 10.084], [-17.896, 10.65, 10.1], [-5.985, 6.4, 10.12], [-10.753, 6.39, 10.117], [1.179, 2.134, 10.052], [-3.596, 2.151, 10.104], [-19.086, 12.777, 10.989], [-11.963, 8.533, 10.875], [-16.695, 8.512, 10.903], [-4.792, 4.275, 10.955], [-7.185, 8.51, 10.944], [-23.872, 12.757, 10.958], [-0.023, 4.267, 10.966], [-22.689, 14.877, 11.321], [-15.521, 10.638, 11.414], [-20.309, 10.645, 11.387], [-8.323, 6.402, 11.362], [-13.024, 6.432, 11.359], [-1.206, 2.144, 11.475], [-3.599, 6.405, 11.415], [-21.504, 12.775, 12.12], [-14.356, 8.495, 12.266], [-16.655, 12.831, 12.119], [-7.203, 4.26, 12.158], [-9.694, 8.396, 12.2], [-23.86, 17.001, 12.086], [-2.383, 4.284, 12.164], [-20.465, 15.013, 12.689], [-12.648, 10.333, 12.655], [-18.062, 10.839, 12.785], [-5.92, 6.315, 12.835], [-10.41, 5.92, 12.757], [-25.02, 14.841, 12.658], [-3.527, 2.112, 12.744], [-17.278, 14.855, 14.648], [-39.82, 23.929, 14.608], [-25.293, 19.262, 14.075], [-22.636, 14.912, 13.786], [-34.284, 24.175, 14.658], [-29.93, 19.262, 13.822], [-19.563, 15.778, 14.672], [-42.066, 23.589, 13.771], [-27.887, 18.071, 14.732], [-24.898, 14.887, 14.937], [-36.704, 23.395, 13.837], [-34.453, 19.135, 13.85], [-17.735, 12.387, 14.558], [-38.677, 26.002, 14.97], [-26.158, 16.897, 13.519], [-21.462, 17.081, 13.647], [-35.038, 21.752, 14.721], [-30.009, 21.912, 14.708], [-20.182, 13.296, 14.473], [-41.372, 26.003, 14.485], [-30.019, 16.57, 14.557], [-23.836, 17.089, 14.773], [-38.53, 21.563, 14.526], [-32.504, 20.848, 14.577], [-18.769, 13.858, 16.524], [-40.166, 25.816, 16.88], [-28.36, 17.254, 16.91], [-22.466, 17.551, 16.868], [-36.784, 21.65, 16.656], [-31.311, 21.609, 16.822], [-22.605, 13.543, 15.898], [-16.44, 13.036, 16.778], [-30.932, 17.363, 16.857], [-25.951, 17.333, 16.167], [-39.499, 21.711, 16.914], [-33.888, 21.69, 16.864], [-18.189, 16.299, 16.818], [-41.327, 23.684, 16.604], [-27.125, 19.422, 16.769], [-23.748, 15.536, 16.939], [-35.622, 23.798, 16.686], [-32.446, 19.46, 16.761], [-20.95, 15.349, 16.79], [-17.917, 11.063, 16.757], [-29.76, 19.496, 16.426], [-26.813, 15.058, 16.72], [-38.299, 23.837, 16.679], [-35.099, 19.569, 16.617], [-19.534, 15.896, 18.923], [-42.592, 24.41, 18.923], [-28.28, 20.153, 18.923], [-25.1, 15.896, 18.923], [-37.026, 24.41, 18.923], [-33.846, 20.153, 18.923], [-19.136, 11.639, 18.923], [-39.809, 24.41, 18.923], [-27.882, 15.896, 18.923], [-22.317, 15.896, 18.923], [-36.629, 20.153, 18.923], [-31.063, 20.153, 18.923], [-20.726, 13.767, 18.923], [-41.399, 26.538, 18.923], [-29.473, 18.024, 18.923], [-23.907, 18.024, 18.923], [-38.219, 22.281, 18.923], [-32.653, 22.281, 18.923], [-17.944, 13.767, 18.923], [-41.002, 22.281, 18.923], [-26.69, 18.024, 18.923], [-23.509, 13.767, 18.923], [-35.436, 22.281, 18.923], [-32.255, 18.024, 18.923], [-16.618, 14.477, 21.068], [-39.677, 22.991, 21.068], [-25.365, 18.734, 21.068], [-22.184, 14.477, 21.068], [-34.111, 22.991, 21.068], [-30.93, 18.734, 21.068], [-19.401, 14.477, 21.068], [-42.46, 22.991, 21.068], [-28.148, 18.734, 21.068], [-24.967, 14.477, 21.068], [-36.894, 22.991, 21.068], [-33.713, 18.734, 21.068], [-17.811, 12.348, 21.068], [-38.484, 25.119, 21.068], [-26.557, 16.605, 21.068], [-20.991, 16.605, 21.068], [-35.304, 20.862, 21.068], [-29.738, 20.862, 21.068], [-20.594, 12.348, 21.068], [-41.267, 25.119, 21.068], [-29.34, 16.605, 21.068], [-23.774, 16.605, 21.068], [-38.086, 20.862, 21.068], [-32.521, 20.862, 21.068]]}, "structure_relaxed_by_DFT": {"cell_angstrom": [[2.385, 4.257, 0.0], [-26.239, 12.771, 0.0], [0.0, 0.0, 26.568]], "elements": ["Si", "Si", "Si", "Si", "Si", "Si", "Si", "Ti", "Ti", "Ti", "Ti", "Ti", "Ti", "Ti", "Si", "Si", "Si", "Si", "Si", "Si", "Si", "Si", "Si", "Si", "Si", "Si", "Si", "Si", "Ti", "Ti", "Ti", "Ti", "Ti", "Ti", "Ti", "Si", "Si", "Si", "Si", "Si", "Si", "Si", "Si", "Si", "Si", "Si", "Si", "Si", "Si", "Ti", "Ti", "Ti", "Ti", "Ti", "Ti", "Ti", "Si", "Si", "Si", "Si", "Si", "Si", "Si", "Si", "Si", "Si", "Si", "Si", "Si", "Si", "Ti", "Ti", "Ti", "Ti", "Ti", "Ti", "Ti", "Si", "Si", "Si", "Si", "Si", "Si", "Si", "Cu", "Cu", "Cu", "Cu", "Cu", "Cu", "Cu", "Cu", "Cu", "Cu", "Cu", "Cu", "Cu", "Cu", "Cu", "Cu", "Cu", "Cu", "Au", "Au", "Au", "Au", "Au", "Au", "Cu", "Cu", "Cu", "Cu", "Cu", "Cu", "Cu", "Cu", "Cu", "Cu", "Cu", "Cu", "Cu", "Cu", "Cu", "Cu", "Cu", "Cu", "Au", "Au", "Au", "Au", "Au", "Au", "Cu", "Cu", "Cu", "Cu", "Cu", "Cu", "Cu", "Cu", "Cu", "Cu", "Cu", "Cu", "Cu", "Cu", "Cu", "Cu", "Cu", "Cu", "Au", "Au", "Au", "Au", "Au", "Au", "Cu", "Cu", "Cu", "Cu", "Cu", "Cu", "Cu", "Cu", "Cu", "Cu", "Cu", "Cu", "Cu", "Cu", "Cu", "Cu", "Cu", "Cu", "Au", "Au", "Au", "Au", "Au", "Au"], "positions_angstrom": [[-18.88, 12.55, 5.5], [-11.724, 8.292, 5.5], [-16.495, 8.292, 5.5], [-4.568, 4.036, 5.5], [-6.954, 8.292, 5.5], [-23.651, 12.55, 5.5], [0.202, 4.036, 5.5], [-22.698, 14.846, 6.058], [-15.542, 10.589, 6.058], [-20.313, 10.589, 6.058], [-8.386, 6.332, 6.058], [-10.771, 10.589, 6.058], [-1.23, 2.076, 6.058], [-3.615, 6.332, 6.058], [-21.408, 12.775, 6.697], [-14.252, 8.518, 6.697], [-16.638, 12.775, 6.697], [-7.096, 4.261, 6.697], [-9.482, 8.518, 6.697], [-26.179, 12.775, 6.697], [-2.326, 4.261, 6.697], [-20.316, 14.939, 7.199], [-13.16, 10.682, 7.199], [-17.93, 10.682, 7.199], [-6.004, 6.425, 7.199], [-10.774, 6.425, 7.199], [1.152, 2.168, 7.199], [-3.618, 2.168, 7.199], [-19.11, 12.792, 8.166], [-11.954, 8.536, 8.166], [-16.725, 8.536, 8.166], [-4.798, 4.279, 8.166], [-7.184, 8.536, 8.166], [-23.881, 12.792, 8.166], [-0.028, 4.279, 8.166], [-22.661, 14.899, 8.786], [-15.505, 10.642, 8.786], [-20.275, 10.642, 8.786], [-8.349, 6.386, 8.786], [-13.119, 6.386, 8.786], [-1.193, 2.128, 8.786], [-3.578, 6.386, 8.786], [-21.487, 12.771, 9.348], [-14.325, 8.519, 9.392], [-16.704, 12.782, 9.36], [-7.168, 4.258, 9.372], [-9.552, 8.51, 9.372], [-0.016, 0.01, 9.353], [-2.391, 4.262, 9.377], [-20.283, 14.894, 10.063], [-13.141, 10.661, 10.086], [-17.892, 10.652, 10.089], [-5.982, 6.398, 10.14], [-10.76, 6.398, 10.122], [1.182, 2.132, 10.037], [-3.587, 2.142, 10.108], [-19.069, 12.788, 10.906], [-11.969, 8.54, 10.873], [-16.692, 8.535, 10.862], [-4.787, 4.27, 10.902], [-7.207, 8.518, 10.942], [-23.853, 12.775, 10.924], [0.001, 4.263, 10.928], [-22.672, 14.899, 11.351], [-15.511, 10.663, 11.452], [-20.303, 10.665, 11.436], [-8.328, 6.389, 11.404], [-13.031, 6.415, 11.424], [-1.191, 2.147, 11.538], [-3.605, 6.404, 11.427], [-21.476, 12.796, 12.092], [-14.358, 8.506, 12.235], [-16.657, 12.852, 12.105], [-7.183, 4.265, 12.154], [-9.685, 8.395, 12.196], [-23.835, 17.021, 12.065], [-2.38, 4.292, 12.135], [-20.44, 15.041, 12.653], [-12.748, 10.42, 12.656], [-18.059, 10.852, 12.749], [-5.938, 6.342, 12.849], [-10.49, 5.98, 12.757], [-24.978, 14.86, 12.634], [-3.56, 2.136, 12.727], [-17.316, 14.885, 14.546], [-39.874, 23.933, 14.628], [-25.372, 19.247, 14.103], [-22.57, 14.916, 13.823], [-34.299, 24.245, 14.638], [-29.93, 19.248, 13.817], [-19.582, 15.798, 14.646], [-42.117, 23.598, 13.797], [-27.84, 18.094, 14.703], [-24.884, 14.862, 14.9], [-36.728, 23.352, 13.896], [-34.481, 19.168, 13.866], [-17.812, 12.431, 14.52], [-38.714, 25.989, 14.938], [-26.165, 16.846, 13.503], [-21.444, 17.109, 13.619], [-35.011, 21.775, 14.716], [-29.996, 21.888, 14.67], [-20.259, 13.346, 14.481], [-41.422, 26.014, 14.485], [-29.993, 16.598, 14.543], [-23.843, 17.08, 14.76], [-38.583, 21.57, 14.452], [-32.524, 20.887, 14.571], [-18.787, 13.822, 16.483], [-40.193, 25.796, 16.837], [-28.356, 17.262, 16.853], [-22.482, 17.533, 16.844], [-36.821, 21.663, 16.603], [-31.301, 21.626, 16.773], [-22.616, 13.523, 15.9], [-16.461, 13.016, 16.745], [-30.935, 17.366, 16.808], [-25.931, 17.356, 16.191], [-39.478, 21.735, 16.844], [-33.859, 21.684, 16.827], [-18.179, 16.243, 16.758], [-41.358, 23.666, 16.604], [-27.124, 19.441, 16.742], [-23.746, 15.504, 16.898], [-35.604, 23.782, 16.658], [-32.441, 19.475, 16.735], [-20.956, 15.337, 16.752], [-17.934, 11.041, 16.69], [-29.758, 19.497, 16.404], [-26.8, 15.081, 16.666], [-38.277, 23.863, 16.635], [-35.106, 19.585, 16.574], [-19.529, 15.885, 18.865], [-42.587, 24.399, 18.865], [-28.275, 20.142, 18.865], [-25.095, 15.885, 18.865], [-37.022, 24.399, 18.865], [-33.841, 20.142, 18.865], [-19.132, 11.628, 18.865], [-39.804, 24.399, 18.865], [-27.878, 15.885, 18.865], [-22.312, 15.885, 18.865], [-36.624, 20.142, 18.865], [-31.058, 20.142, 18.865], [-20.722, 13.757, 18.865], [-41.395, 26.528, 18.865], [-29.468, 18.014, 18.865], [-23.902, 18.014, 18.865], [-38.214, 22.271, 18.865], [-32.648, 22.271, 18.865], [-17.939, 13.757, 18.865], [-40.997, 22.27, 18.865], [-26.685, 18.014, 18.865], [-23.505, 13.757, 18.865], [-35.431, 22.27, 18.865], [-32.251, 18.014, 18.865], [-16.614, 14.466, 21.01], [-39.672, 22.98, 21.01], [-25.36, 18.723, 21.01], [-22.18, 14.466, 21.01], [-34.106, 22.98, 21.01], [-30.926, 18.723, 21.01], [-19.397, 14.466, 21.01], [-42.455, 22.98, 21.01], [-28.143, 18.723, 21.01], [-24.962, 14.466, 21.01], [-36.889, 22.98, 21.01], [-33.709, 18.723, 21.01], [-17.806, 12.338, 21.01], [-38.479, 25.108, 21.01], [-26.553, 16.594, 21.01], [-20.987, 16.594, 21.01], [-35.299, 20.852, 21.01], [-29.733, 20.852, 21.01], [-20.589, 12.338, 21.01], [-41.262, 25.108, 21.01], [-29.336, 16.595, 21.01], [-23.77, 16.595, 21.01], [-38.082, 20.852, 21.01], [-32.516, 20.852, 21.01]]}, "notes_on_the_results": {"warnings": ["The first layer's atoms have moved sideways against one another by 0.6 Å in rms, so that layer has turned or rearranged under the rest of the film, and the results are for that structure. In PET-MAD this placing takes 2.40 J/m² to part, against a median of 2.37 for all 16."]}, "run_times": ["search of a film's placings with PET-MAD (180 atoms): 456 s on 16 vCPUs (AMD EPYC).", "r²SCAN+rVV10 relaxation of a slab, 6 runs (84 to 180 atoms): 100 to 2,944 s each on 16 vCPUs (AMD EPYC, Intel Xeon)."]}